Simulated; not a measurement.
{"fragment": "Cu", "formula": "Cu", "face": "η₂-CuAl(001)", "about": "Part of a network of reactions for the thermal atomic layer deposition of CuAl on itself. The slab was cut from the crystal at rev-vdW-DF2's lattice (a = 12.064, b = 4.085, c = 6.914 Å), and is 11.3 Å thick, with its lowest 70% of atoms held and Al and Cu outermost. That cell is monoclinic, with β = 124.9°. In rev-vdW-DF2 it had the lowest surface energy of 43 endings of 6 low-index faces that aren't polar, each in its smallest cell, at chemical potentials midway between those of the film's equilibria with its two neighbouring solids. In rev-vdW-DF2's tests of this slab with Cl, CO and an adatom, a finer k-mesh than the energies' moved an energy of adsorption by up to 0.02 eV (1.6%), a wider cell (where the site was the same) by 0.01 eV (1.1%), and more held layers by 0.05 eV (3.6%), where the percentages are of those energies' mean size. The film is taken to be this form of the crystal, though it may grow in another, or be amorphous.", "method": "Plane-wave PAW DFT. rev-vdW-DF2 made the structures and vibrations, from starts that learned potentials proposed, and r²SCAN+rVV10, optB88-vdW and RPBE are single points on those structures. optB88-vdW is close kin to rev-vdW-DF2, so their agreement shows little, and RPBE has no dispersion, so it binds large fragments too weakly. A star marks what is adsorbed. Each fragment is alone in its cell on a clean face, where a film that grows is crowded and rough. Energies are electronic, with no zero-point energy unless they say so. The slab is Al60Cu55, with its lowest 80 atoms held, in a cell of 1.23 nm² by 25 Å, with a dipole correction. Its k-mesh is 2×2 shifted for structures and 3×3 shifted for energies, which are extrapolated from a Gaussian smearing of 0.2 eV. Each energy had a search for lower electronic states. rev-vdW-DF2's also tested for a magnet, and the other methods have spin only where it found one. Free molecules and solids were relaxed in rev-vdW-DF2 too, in cells and meshes of their own, and each method has one cutoff for them and the slab. Atoms count as bonded within 1.22 times the sum of their covalent radii plus 0.1 Å, and hollows of different stacking aren't told apart. Wavenumbers are with the slab held still, so by the reduced mass the stretch of a bond to one of its atoms is too low, by up to about half where that atom is much the lighter.", "search": "The learned potential PET-MAD relaxed 32 starts, which were made by docking it at random sites. Another learned potential relaxed 48 more starts. DFT relaxed 2 of the proposed structures.", "known_errors": ["Against 9 binding energies of H, O and small molecules on Ru, Rh and Ir, derived from measurements, the mean absolute error was 0.33 eV (29% of the mean size) in rev-vdW-DF2, 0.49 (43%) in r²SCAN+rVV10, 0.33 (29%) in optB88-vdW and 0.29 (25%) in RPBE. In rev-vdW-DF2, all of them were too strong. RPBE's error is mostly that of NH₃ and two alkanes, which it binds too weakly or not at all. In rev-vdW-DF2, 7 differences between them of over 0.2 eV (0.61 on average) were 25% off, and 100% had the right sign. So rev-vdW-DF2 missed our pass mark (0.2 eV and 25%, with differences under 50% off and 85% right in sign). Trends between faces are barely tested. No measured case had a halogen, a precursor or a large ligand, or was on Mo or a compound.", "A random 75 early fragments were searched again, about three times as hard and from another seed. In rev-vdW-DF2 that found a state over 0.1 eV lower (3% of a mean formation energy) in 6 of them, by at most 0.8 eV. The larger ones among them had had about 50 to 65 starts on PET-MAD, where later ones have 112."], "formation_energy_eV": {"reaction": "Cu(solid) → Cu*", "rev-vdW-DF2": 0.56, "r²SCAN+rVV10": 0.84, "optB88-vdW": 0.5, "RPBE": 0.47, "range": "0.37 eV, 62% of their mean size (0.34 eV without RPBE)", "signs": "agree"}, "in_rev-vdW-DF2": {"bonded": "Cu to 3 Al and 2 Cu", "bonds_to_the_slab_Å": {"Cu1–Al(s)": [2.45, 2.45, 2.45], "Cu1–Cu(s)": [2.5, 2.57]}, "bader_charge_e": -0.8, "work_function_eV": {"clean": 4.09, "with_it": 4.26}, "d_band_centre_of_the_bonded_atoms_when_clean_eV": -3.59, "largest_move_of_a_slab_atom_Å": 0.36, "wavenumbers_cm-1": "129 131 142", "poses_and_their_eV_above_it_on_the_structures_mesh": [["Cu to 3 Al and 2 Cu", 0.0], ["Cu to 2 Al and 2 Cu", 0.52]], "structure_Å": "Cu1 0.00 0.00 1.15; Cu(s) -0.08 -0.13 -1.35; Al(s) 1.13 1.92 0.14; Cu(s) -1.16 -1.97 -0.02; Al(s) -2.21 0.34 0.14; Al(s) 1.37 -1.77 0.14"}, "run_times": ["a search for a fragment's poses with the learned potential PET-MAD (116 atoms): 67 s on 16 vCPUs (Intel Xeon).", "relaxations with a learned potential, and not DFT (116 atoms): 2 s on one shared H100.", "rev-vdW-DF2 relaxation of a slab, 3 runs (115 to 116 atoms): 105 to 197 s each on 16 vCPUs (AMD EPYC, Intel Xeon).", "rev-vdW-DF2 single point on a slab, with a search for lower electronic states, 3 runs (115 to 116 atoms): 31 to 672 s each on 16 vCPUs (AMD EPYC, Intel Xeon).", "r²SCAN+rVV10 single point on a slab, with a search for lower electronic states, 2 runs (115 to 116 atoms): 196 to 564 s each on 16 vCPUs (AMD EPYC, Intel Xeon).", "optB88-vdW single point on a slab, with a search for lower electronic states, 2 runs (115 to 116 atoms): 45 to 184 s each on 16 vCPUs (AMD EPYC, Intel Xeon).", "RPBE single point on a slab, with a search for lower electronic states, 2 runs (115 to 116 atoms): 65 to 91 s each on 16 vCPUs (AMD EPYC, Intel Xeon).", "rev-vdW-DF2 force constants of an adsorbate by finite differences in the DFT code (116 atoms): 385 s on 16 vCPUs (Intel Xeon)."]}